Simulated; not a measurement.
{"formula": "Ca2AlF8", "space_group": "C2/m", "property": "magnetic ground state among collinear orders", "method": {"name": "r²SCAN", "program": "dft", "known_error": "On insulators without a U in our tests, it told rightly whether a magnet has a net moment or is an antiferromagnet in 124 of 135, missed measured ordered moments by 0.4 μB on average, and gave an order to 9 of 22 that really have none. Its competing phases and elements may have used one too. Put on one zero, their energies agreed within 0.13 meV per atom in nine of ten, but about one magnetic run in fifty ended in another state."}, "notes": ["The moments are spins alone, and a site's is that within a sphere whose radius is about 0.4 of its atom's shortest bond.", "A label such as F1 counts that element's sites, in the structure's order.", "Where the moments lie on non-metals, the gap in r²SCAN can be far narrower than a hybrid functional's."], "caution": "Some of these results are doubtful; see the notes after them.", "structure": {"cell": {"a": 9.584, "b": 7.031, "c": 4.5, "beta": 114.14}, "sites": [["Ca", "4i", 0.3396, 0, 0.6265], ["Al", "2a", 0, 0, 0], ["F", "4i", 0.0946, 0, 0.7158], ["F", "4i", 0.4028, 0, 0.1799], ["F", "8j", 0.133, 0.1766, 0.2366]], "relaxed_in": "r²SCAN", "starting_structure": "a calculated one from the Alexandria database"}, "values": {"magnetic_order": "ferromagnetic", "kind_of_order_is_decided_in_this_method": false, "net_moment_μB_per_formula_unit": 1.0, "magnetisation_T": 0.084, "site_moments_μB": {"F1": 0.41, "F2": 0.04}, "list_of_orders": [{"order": "parallel spins", "energy_meV_per_magnetic_atom": 0}, {"order": "spins opposed in none of the F1–F1 pairs at 3.69 Å and all at 4.64 Å", "energy_meV_per_magnetic_atom": 0.0}, {"order": "spins opposed in none of the F1–F1 pairs at 3.69 Å and half at 4.64 Å", "energy_meV_per_magnetic_atom": 0.3}, {"order": "spins opposed in all of the F1–F1 pairs at 3.69 Å and all at 4.64 Å", "energy_meV_per_magnetic_atom": 0.5}]}, "ground_state": {"method": "r²SCAN", "program": "dft", "energy_above_hull_meV_per_atom": 61}, "notes_on_the_results": {"notes": ["By their coarse meshes of k-points, the list's energies can be several meV off.", "The lowest orders that were compared lie within 1 meV per magnetic atom of each other, so in this method the crystal would order only below about 10 K, if at all, unless other pairs of spins couple more strongly.", "The magnetic order is undecided, since the lowest states are too close to rank with confidence. One of them has opposed spins and no net moment, and the values are for another.", "This is the lowest state found from 13 collinear starts. The list's distances and energies, per magnetic atom, are from rougher runs with fewer k-points, on the structure relaxed from parallel spins. With the full k-points, and relaxed only where that promised a gain, the best other state lies within 0.1 meV per magnetic atom of it. In the rougher runs, an opposed order at +0.3 meV per magnetic atom has a gap in r²SCAN that is 0.05 eV wider than parallel spins'. The list leaves out further states, from +0.5 up. The atoms that count as magnetic here are 1/4 of the F."]}}